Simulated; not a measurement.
{"formula": "SrMg3Al2", "space_group": "C2/m", "property": "Bader charges", "method": {"name": "r²SCAN, with Bader's analysis of the density", "program": "our DFT code", "known_error": "In our tests on over 100 crystals, our DFT code's and VASP's mean charges of an element differed by 0.01 e in the median, and by about 0.3 e at most, in perchlorates, where our DFT code's match a calculation with all the electrons."}, "notes": ["Sites are numbered by element in the order of the structure's list, and are given only where an element's atoms differ by 0.05 e or more.", "A Bader charge is not an oxidation state: in a salt it's usually smaller, and in an alloy it also counts how the atoms share the space.", "Our own script averages the atoms' charges, and gives any maximum of the density on a bond between two like atoms of a non-metal or metalloid to those atoms.", "Electrons between the atoms, as in an electride, count as an atom's unless the density has a maximum there."], "values": {"mean_charges_e": {"Sr": 1.35, "Mg": 1.26, "Al": -2.57}, "charges_of_unlike_sites_e": {"Mg1": 1.26, "Mg2": 1.32, "Mg3": 1.21, "Al1": -2.97, "Al2": -2.17}, "mean_basin_volumes_Å3": {"Sr": 22.5, "Mg": 10.2, "Al": 50.2}}, "structure": {"cell": {"a": 16.724, "b": 4.631, "c": 8.763, "beta": 115.21}, "sites": [["Sr", "4i", 0.1506, 0, 0.0694], ["Mg", "4i", 0.0379, 0, 0.3634], ["Mg", "4i", 0.3177, 0, 0.5462], ["Mg", "4i", 0.4049, 0, 0.3113], ["Al", "4i", 0.1901, 0, 0.689], ["Al", "4i", 0.4795, 0, 0.8432]], "relaxed_in": "r²SCAN", "starting_structure": "a calculated one from the Alexandria database"}, "ground_state": {"method": "r²SCAN", "program": "our DFT code", "energy_above_hull_meV_per_atom": 48, "magnetic_order": "none"}, "run_times": {"this_property": ["Our DFT code, r²SCAN single point with Bader charges (12 atoms, 324 k-points): 17 s on 16 vCPUs (AMD EPYC)."]}}